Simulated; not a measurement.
{"formula": "Sc6As3P2Te", "space_group": "C2/m", "property": "orbital make-up of the electronic states", "method": {"name": "r²SCAN, with Löwdin's projections of the states", "program": "our DFT code", "known_error": "In our tests on 61 crystals, our DFT code and VASP agreed within 0.05 eV on a centre and 1 point on a share nine times in ten, but another choice of orbitals often changes a share by 10 to 60% of itself, and typically moves a centre by 0.1 eV, or by 0.3 for an early metal's d and 0.7 for a metal's p."}, "notes": ["Our DFT code projects the states on free atoms' orbitals, made orthogonal by Löwdin's method, and our own script averages over energy, so counts and shares are approximate.", "A shell's centre is the mean energy of the middle 80% of its filled states, over all its element's atoms, and its marks are the means around their 10% and 90% points. Its count includes its share of the bonds, so a formally empty shell has one too.", "Energies are from the Fermi level, and states are counted down to −17 eV. A shell may have gaps between its marks, so its centre is a mean and needn't be a level. Weight in a distant band can pull a mark far out, and the centre too.", "Densities of states are of both spins, and are converged to about 5%, except beside narrow peaks and in dips. Those at the Fermi level are averaged over about 0.1 eV, so beside a steep edge they take in its tail.", "The rest of the states lies in shells that aren't named, such as most elements' outer s, or in no orbital, as between the atoms. Most metals' empty p shells aren't projected on, so their neighbours' counts and shares take in part of that weight.", "The d shell of Sc is wide enough to take in part of the neighbours' states, so its weight in the filled states and at the Fermi level can be too high.", "These states are calculated without spin–orbit coupling, which would split Te 5p."], "values": {"filled_shells": {"Sc 3d": {"electrons_per_atom": 1.8, "centre_eV": null, "lower_mark_eV": null, "upper_mark_eV": -1.1}, "As 4s": {"electrons_per_atom": 1.6, "centre_eV": -11.12, "lower_mark_eV": -11.7, "upper_mark_eV": -10.0}, "As 4p": {"electrons_per_atom": 4.1, "centre_eV": -3.0, "lower_mark_eV": -4.7, "upper_mark_eV": -1.7}, "P 3p": {"electrons_per_atom": 4.1, "centre_eV": -3.07, "lower_mark_eV": -4.7, "upper_mark_eV": -1.9}, "Te 5s": {"electrons_per_atom": 1.7, "centre_eV": -12.55, "lower_mark_eV": -13.0, "upper_mark_eV": -10.9}, "Te 5p": {"electrons_per_atom": 4.6, "centre_eV": -4.13, "lower_mark_eV": -5.4, "upper_mark_eV": -2.3}}, "states_at_the_fermi_level_per_eV_per_atom": 0.19, "mean_states_per_eV_per_atom_in_ranges_from_the_fermi_level": {"−1.5 to 0 eV": 0.14, "−0.3 to 0 eV": 0.16, "0 to 0.3 eV": 0.27, "0 to 1.5 eV": 0.56}, "shares_at_the_fermi_level_percent": {"Sc 3d": 82, "As 4p": 6, "P 3p": 4, "Te 5p": 2, "the rest": 6}, "states_at_the_fermi_level_per_eV_per_atom_of_its_element": {"Sc 3d": 0.31, "As 4s": 0.001, "As 4p": 0.049, "P 3p": 0.041, "Te 5s": 0.001, "Te 5p": 0.053}}, "structure": {"cell": {"a": 16.886, "b": 3.878, "c": 7.793, "beta": 103.11}, "sites": [["Sc", "4i", 0.1701, 0, 0.0795], ["Sc", "4i", 0.1761, 0, 0.596], ["Sc", "4i", 0.4956, 0, 0.227], ["As", "2a", 0, 0, 0], ["As", "4i", 0.3369, 0, 0.6674], ["P", "4i", 0.3322, 0, 0.1652], ["Te", "2c", 0, 0, 0.5]], "relaxed_in": "r²SCAN", "starting_structure": "a calculated one from the Alexandria database"}, "ground_state": {"method": "r²SCAN", "program": "our DFT code", "energy_above_hull_meV_per_atom": 36, "magnetic_order": "none"}, "notes_on_the_results": {"notes": ["Part of Sc 3d lies far down, among the s bands, which pull its lower mark down to −7.8 eV, and can pull its centre too, which comes out at −2.96 eV, so neither is given as a value.", "Within 1.5 eV of the Fermi level the density of states, per eV and atom and averaged over about 0.1 eV, is highest (1.15) at the upper end of that range. Within 1.5 eV of the Fermi level it is lowest (0.089) at −0.85 eV."]}, "run_times": {"this_property": ["Our DFT code, r²SCAN single point with density of states (12 atoms, 500 k-points, 2,601-point k-mesh for the density of states): 90 s on 16 vCPUs (AMD EPYC)."]}}